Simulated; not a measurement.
{"formula": "LuPuO4", "space_group": "P4/mmm", "property": "relaxed structure and formation energy", "method": {"name": "r²SCAN+U (U = 1 eV on Pu)", "program": "dft", "known_error": "On 18 oxides and halides of Np and Pu in our tests, each left out of the fit of its elements' energies, it missed measured formation enthalpies by 0.04 eV per atom on average, but, partly against estimated enthalpies, it put some halides 0.05 to 0.27 too low."}, "notes": ["A learned potential took the relaxation's first steps, and DFT finished it. No distortion of lower symmetry was looked for, except any that an order of spins or orbitals brings, so the crystal may be unstable against one.", "The values with spin–orbit coupling rest on a further run, with no atom moved and the spins started along c. All the others leave it out.", "The hull is built from a list of measured and predicted phases of these elements, in the same method. Most of those were relaxed by a learned potential and then loosely by DFT, which in a few left the potential's cell as it was.", "The energies of the metals with a U, and of O₂, F₂ and Cl₂, each have a shift that is fitted to measured formation enthalpies.", "The density takes Pu's mass number as 244.", "The formation energy is relative to hcp Lu (ferromagnetic in r²SCAN, unlike the real metal; the moments lower that metal by about 25 meV per Lu atom), Pu's fitted energy and O₂'s fitted energy.", "Our list of phases has no other structure of this formula, so none was compared.", "The moments on plutonium are the spins alone, without the orbital moment, which opposes the spin and is usually as large or larger. The real moments on plutonium, and their order, may be quite different, or they may vanish.", "Plutonium has no stable isotope, so this crystal is radioactive.", "The formation energy isn't corrected for spin–orbit coupling.", "In our tests on NpO₂ and PuO₂, the gap in r²SCAN+U was 0.9 to 1.4 eV too narrow (against the measured gaps in McCleskey et al., J. Appl. Phys. 113, 013515, 2013).", "r²SCAN+U can choose the wrong magnetic order, or give one to a crystal that really has none."], "caution": "Some of these results are doubtful; see the notes after them.", "values": {"formation_energy_eV_per_atom": -3.465, "energy_above_hull_meV_per_atom": 1, "band_gap_eV": 0.31, "gap_is_direct": false, "least_direct_gap_eV": 0.52, "density_g_per_cm3": 10.98, "volume_Å3_per_atom": 12.17, "magnetic_order": "ferromagnetic", "kind_of_order_is_decided_in_this_method": false, "net_moment_μB_per_formula_unit": 3.0, "band_gap_with_spin_orbit_eV": 0.29, "dimensions_of_bonding": 3, "is_polar": false, "nearest_neighbours_Å": {"Pu–O": 2.26, "Lu–O": 2.3}, "neighbours": {"Lu": "8 O at 2.30 Å [LuO₈ cube]", "Pu": "8 O at 2.26 Å [PuO₈ cube]", "O": "2 Pu at 2.26 Å and 2 Lu at 2.30 Å"}, "shortest_distances_of_other_pairs_Å": {"Lu–Lu": 3.72, "Pu–Pu": 3.72, "Lu–Pu": 3.72}, "lowest_mixture_of_other_formulas": [{"formula": "Lu3Pu4O14", "space_group": "C2/m", "share_of_atoms": 0.833, "formation_energy_eV_per_atom": -3.49, "structure_is_by_analogy": true}, {"formula": "Lu6PuO12", "space_group": "R-3", "share_of_atoms": 0.151, "formation_energy_eV_per_atom": -3.705, "structure_is_by_analogy": true}, {"formula": "O2", "share_of_atoms": 0.016}], "energy_above_that_mixture_meV_per_atom": 1}, "structure": {"cell": {"a": 3.724, "c": 5.267}, "sites": [["Lu", "1a", 0, 0, 0], ["Pu", "1d", 0.5, 0.5, 0.5], ["O", "4i", 0, 0.5, 0.2575]], "relaxed_in": "r²SCAN+U (U = 1 eV on Pu)", "before_relaxation": {"source": "a calculated one, made by putting other elements into a structure from the Materials Project or the Crystallography Open Database and relaxing it with the learned potential PET-OMat", "space_group": "P4/mmm", "cell": {"a": 3.726, "c": 5.267}, "sites": [["Lu", "1a", 0, 0, 0], ["Pu", "1d", 0.5, 0.5, 0.5], ["O", "4i", 0, 0.5, 0.256]]}}, "notes_on_the_results": {"notes": ["Another state ties with parallel spins, which are shown by convention.", "Through its 8 O, Lu shares edges with 4 Lu and 8 Pu. Through its 8 O, Pu shares edges with 8 Lu and 4 Pu.", "The magnetic order is undecided, since the lowest states are too close to rank with confidence.", "The gap depends on the order: in r²SCAN+U and on the same k-points, another state, with opposed spins and no net moment, has a gap that is 0.16 eV wider.", "Occupations of the f shells' natural orbitals, out of 1 for each spin, with U = 1 eV on Pu: Pu, majority 0.99, 0.98 × 2, 0.27, 0.24 × 3 and minority 0.23, 0.13, 0.12 × 2, 0.06, 0.05 × 2. These 5f orbitals are found without spin–orbit coupling, which would mix them, so the real states are combinations of them.", "The electrons with a U may settle in several states, and this is the lowest that a search found in this cell.", "The band gap is indirect, from M to A. Both edges of the gap belong to the majority spin. The least direct gap within one spin lies at M.", "Spin–orbit coupling changes the gap by at most a third, and on average narrows the direct gaps by under a third of the least one, so the bands are taken not to be inverted by it."]}, "run_times": {"relaxation_and_ground_state": ["r²SCAN+U single point, 20 runs: from 7 s (6 atoms, 64 k-points, spin-polarised, light settings) to 3.1 min (24 atoms, 48 k-points, spin-polarised, light settings) on 4 vCPUs, summing to 15 min.", "r²SCAN+U search for the lowest filling of the orbitals, 2 runs (6 atoms, 32 k-points, spin-polarised, light settings): 6 to 47 s each on 4 vCPUs.", "r²SCAN+U relaxation (6 atoms, 256 k-points, spin-polarised, 6 steps): 2.7 min on 4 vCPUs (Intel Xeon).", "r²SCAN+U single point with band energies, 4 runs (6 atoms, spin-polarised): from 16 s (150 k-points, bands at 12 k-points) to 32 s (512 k-points, bands at 12 k-points) on 4 vCPUs, summing to 1.8 min.", "r²SCAN+U+SOC single point with band energies (6 atoms, 150 k-points, bands at 12 k-points): 2.3 min on 4 vCPUs (Intel Xeon).", "r²SCAN+U+SOC single point with band energies (6 atoms, 150 k-points, with a search for the band edges over many further k-points): 77 s on 16 vCPUs (Intel Xeon).", "Together these used 1.9 vCPU-hours."]}}